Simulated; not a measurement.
{"formula": "RbPdAlF6", "space_group": "Pnma", "property": "Raman spectrum", "method": {"name": "harmonic modes at Γ, from force constants by displacements in r²SCAN, and Raman tensors by perturbation theory in PBEsol, with Placzek's formula for a powder's areas at 532 nm and 300 K, off resonance", "program": "The DFT code, with our own scripts for the modes, their symmetries and their areas", "known_error": "In our tests on 11 magnets with a gap, ten of them with a U, half of 62 measured Raman lines were met within 1.2%, and nine in ten within 3.8%."}, "notes": ["Strongest means of largest area. Widths aren't calculated, and a narrow line may stand taller.", "At third order the DFT code takes a magnet only in a GGA without a U, whose gap is usually far too narrow, and the response may then be several times too large. So the lines' areas, the permittivity and any longitudinal frequency are unsettled, and nothing that rests on them counts as a value.", "Only a few kinds of bond are examined in naming a mode's motion, so it may also stretch others.", "Scattering by magnons is left out.", "The remaining notes are on the crystal's structure and ground state.", "r²SCAN can choose the wrong magnetic order, or give one to a crystal that really has none."], "caution": "Some of these results are doubtful; see the notes after them.", "values": {"lines_allowed_by_symmetry": 48, "strongest_line_cm-1": null, "strongest_line_percent_of_area": null, "strongest_line_efficiency_1e-9_per_cm_per_sr": null, "total_efficiency_1e-9_per_cm_per_sr": null, "lines": [{"frequency_cm-1": 28, "symmetry": "B3g", "area_percent_of_strongest": null, "kinetic_energy_and_motion": "Rb 75%, F 24%"}, {"frequency_cm-1": 37, "symmetry": "Ag", "area_percent_of_strongest": null, "kinetic_energy_and_motion": "Rb 42%, F 37%, Pd 22%"}, {"frequency_cm-1": 52, "symmetry": "B1g", "area_percent_of_strongest": null, "kinetic_energy_and_motion": "Rb 96%"}, {"frequency_cm-1": 53, "symmetry": "Ag", "area_percent_of_strongest": null, "kinetic_energy_and_motion": "Rb 72%, F 16%"}, {"frequency_cm-1": 61, "symmetry": "B2g", "area_percent_of_strongest": null, "kinetic_energy_and_motion": "Rb 78%"}, {"frequency_cm-1": 65, "symmetry": "B2g", "area_percent_of_strongest": null, "kinetic_energy_and_motion": "Rb 76%"}, {"frequency_cm-1": 75, "symmetry": "B2g", "area_percent_of_strongest": null, "kinetic_energy_and_motion": "F 84%"}, {"frequency_cm-1": 81, "symmetry": "Ag", "area_percent_of_strongest": null, "kinetic_energy_and_motion": "Rb 81%"}, {"frequency_cm-1": 90, "symmetry": "B3g", "area_percent_of_strongest": null, "kinetic_energy_and_motion": "F 65%, Pd 18%, Rb 17%"}, {"frequency_cm-1": 94, "symmetry": "B1g", "area_percent_of_strongest": null, "kinetic_energy_and_motion": "F 97%"}, {"frequency_cm-1": 99, "symmetry": "Ag", "area_percent_of_strongest": null, "kinetic_energy_and_motion": "Pd 51%, F 48%"}, {"frequency_cm-1": 102, "symmetry": "B2g", "area_percent_of_strongest": null, "kinetic_energy_and_motion": "F 49%, Rb 27%, Pd 23%"}, {"frequency_cm-1": 102, "symmetry": "B1g", "area_percent_of_strongest": null, "kinetic_energy_and_motion": "Pd 50%, F 50%"}, {"frequency_cm-1": 106, "symmetry": "B3g", "area_percent_of_strongest": null, "kinetic_energy_and_motion": "F 84%"}, {"frequency_cm-1": 116, "symmetry": "Ag", "area_percent_of_strongest": null, "kinetic_energy_and_motion": "F 69%, Pd 28%"}, {"frequency_cm-1": 134, "symmetry": "B2g", "area_percent_of_strongest": null, "kinetic_energy_and_motion": "Pd 50%, F 46%"}, {"frequency_cm-1": 138, "symmetry": "B3g", "area_percent_of_strongest": null, "kinetic_energy_and_motion": "Pd 53%, F 46%"}, {"frequency_cm-1": 151, "symmetry": "Ag", "area_percent_of_strongest": null, "kinetic_energy_and_motion": "F 91%"}, {"frequency_cm-1": 159, "symmetry": "B2g", "area_percent_of_strongest": null, "kinetic_energy_and_motion": "F 91%"}, {"frequency_cm-1": 182, "symmetry": "B1g", "area_percent_of_strongest": null, "kinetic_energy_and_motion": "F 73%, Pd 24%"}, {"frequency_cm-1": 190, "symmetry": "B2g", "area_percent_of_strongest": null, "kinetic_energy_and_motion": "Pd 59%, F 41%"}, {"frequency_cm-1": 200, "symmetry": "Ag", "area_percent_of_strongest": null, "kinetic_energy_and_motion": "F 55%, Pd 45%"}, {"frequency_cm-1": 255, "symmetry": "B3g", "area_percent_of_strongest": null, "kinetic_energy_and_motion": "F 98%"}, {"frequency_cm-1": 255, "symmetry": "B1g", "area_percent_of_strongest": null, "kinetic_energy_and_motion": "F 97%"}, {"frequency_cm-1": 273, "symmetry": "Ag", "area_percent_of_strongest": null, "kinetic_energy_and_motion": "F 99%"}, {"frequency_cm-1": 293, "symmetry": "B1g", "area_percent_of_strongest": null, "kinetic_energy_and_motion": "F 91%"}, {"frequency_cm-1": 299, "symmetry": "B3g", "area_percent_of_strongest": null, "kinetic_energy_and_motion": "F 87%"}, {"frequency_cm-1": 308, "symmetry": "B2g", "area_percent_of_strongest": null, "kinetic_energy_and_motion": "F 94%"}, {"frequency_cm-1": 311, "symmetry": "Ag", "area_percent_of_strongest": null, "kinetic_energy_and_motion": "F 100%"}, {"frequency_cm-1": 322, "symmetry": "B3g", "area_percent_of_strongest": null, "kinetic_energy_and_motion": "F 96%"}, {"frequency_cm-1": 330, "symmetry": "B1g", "area_percent_of_strongest": null, "kinetic_energy_and_motion": "F 91%"}, {"frequency_cm-1": 341, "symmetry": "B2g", "area_percent_of_strongest": null, "kinetic_energy_and_motion": "F 86%"}, {"frequency_cm-1": 352, "symmetry": "Ag", "area_percent_of_strongest": null, "kinetic_energy_and_motion": "F 99%"}, {"frequency_cm-1": 354, "symmetry": "B2g", "area_percent_of_strongest": null, "kinetic_energy_and_motion": "F 99%"}, {"frequency_cm-1": 370, "symmetry": "B2g", "area_percent_of_strongest": null, "kinetic_energy_and_motion": "F 88%"}, {"frequency_cm-1": 371, "symmetry": "Ag", "area_percent_of_strongest": null, "kinetic_energy_and_motion": "F 100%"}, {"frequency_cm-1": 389, "symmetry": "B2g", "area_percent_of_strongest": null, "kinetic_energy_and_motion": "F 97%"}, {"frequency_cm-1": 402, "symmetry": "Ag", "area_percent_of_strongest": null, "kinetic_energy_and_motion": "F 89%"}, {"frequency_cm-1": 409, "symmetry": "B1g", "area_percent_of_strongest": null, "kinetic_energy_and_motion": "F 100%; stretches Al–F"}, {"frequency_cm-1": 416, "symmetry": "Ag", "area_percent_of_strongest": null, "kinetic_energy_and_motion": "F 93%"}, {"frequency_cm-1": 421, "symmetry": "B3g", "area_percent_of_strongest": null, "kinetic_energy_and_motion": "F 99%; stretches Al–F"}, {"frequency_cm-1": 445, "symmetry": "B3g", "area_percent_of_strongest": null, "kinetic_energy_and_motion": "F 100%; stretches Al–F"}, {"frequency_cm-1": 453, "symmetry": "B1g", "area_percent_of_strongest": null, "kinetic_energy_and_motion": "F 100%; stretches Al–F"}, {"frequency_cm-1": 482, "symmetry": "B2g", "area_percent_of_strongest": null, "kinetic_energy_and_motion": "F 100%"}, {"frequency_cm-1": 547, "symmetry": "B2g", "area_percent_of_strongest": null, "kinetic_energy_and_motion": "F 98%; stretches Al–F"}, {"frequency_cm-1": 553, "symmetry": "Ag", "area_percent_of_strongest": null, "kinetic_energy_and_motion": "F 100%; stretches Al–F"}, {"frequency_cm-1": 643, "symmetry": "B3g", "area_percent_of_strongest": null, "kinetic_energy_and_motion": "F 100%; stretches Al–F"}, {"frequency_cm-1": 647, "symmetry": "B1g", "area_percent_of_strongest": null, "kinetic_energy_and_motion": "F 99%; stretches Al–F"}], "optical_modes_by_where_symmetry_allows_them": {"Raman": "14Ag + 10B1g + 14B2g + 10B3g", "infrared": "16B1u + 12B2u + 16B3u", "neither Raman nor infrared": "13Au"}, "mean_electronic_permittivity_in_PBEsol": null}, "structure": {"cell": {"a": 7.265, "b": 7.116, "c": 10.059}, "sites": [["Rb", "4c", 0.03, 0.25, 0.369], ["Pd", "4c", 0.2121, 0.25, 0.7354], ["Al", "4a", 0, 0, 0], ["F", "4c", 0.0365, 0.25, 0.0126], ["F", "4c", 0.4509, 0.25, 0.8595], ["F", "8d", 0.1252, 0.5047, 0.8459], ["F", "8d", 0.2126, 0.5346, 0.0893]], "relaxed_in": "r²SCAN", "starting_structure": "a calculated one from the Materials Project"}, "ground_state": {"method": "r²SCAN", "program": "dft", "energy_above_hull_meV_per_atom": 0, "magnetic_order": "antiferromagnetic"}, "notes_on_the_results": {"notes": ["Its lines under 50 cm⁻¹ aren't counted among the strongest, in the shares or in the efficiencies. They lie close to the laser's own line, and their areas go nearly as the inverse square of an unsure frequency. As calculated, and in percent of the strongest line above 50 cm⁻¹, those areas are 12 at 28 and 5 at 37 cm⁻¹.", "By the unsettled areas, the line of largest area above 50 cm⁻¹, at 273 cm⁻¹ and of symmetry Ag, has an efficiency of 1274 × 10⁻⁹ per cm and steradian, and 62% of the area of all the lines above 50 cm⁻¹. Together, they have 2053 × 10⁻⁹ per cm and steradian.", "In the vibration at 273 cm⁻¹, with the largest move of an atom taken as 0.1 Å, the first-order changes of length include −0.01 to +0.05 Å for Pd–F (2.12 to 2.22 Å long, and changing most at 2.14) and −0.10 to +0.02 Å for Rb–F (2.79 to 3.28 Å long, and changing most at 2.79).", "For the three strongest lines above 50 cm⁻¹ by the unsettled areas, the sites with at least 15% of the kinetic energy are: F2 (79%) in the Ag line at 273 cm⁻¹; F4 (39%), F3 (32%) and F1 (15%) in the Ag line at 311 cm⁻¹; F3 (42%), F1 (29%) and F4 (24%) in the Ag line at 371 cm⁻¹. An element's sites are numbered in the structure's order.", "With a least direct gap of only 0.73 eV in PBEsol, the Raman strengths are rough, and in our test a gap of 1.2 eV gave ZnO the wrong strongest line. They grow fast as a gap narrows, so any error in the gap shows in them, and a laser of 2.33 eV that is near the real gap, or above it, gives other strengths, by resonance.", "A separate calculation of its harmonic spectrum, by frozen waves, found no imaginary mode at its own wavevectors.", "The remaining notes are on the crystal's structure and ground state.", "Without a U, the gap in r²SCAN of a compound with moments on an open d shell can be several times too narrow."]}, "run_times": {"this_property": ["r²SCAN finite-difference Γ-point phonons with their ground state (36 atoms, 36 k-points, spin-polarised): 50 min on 16 vCPUs (Intel Xeon).", "PBEsol single point (36 atoms, 24 k-points, spin-polarised): 59 s on 4 vCPUs (Intel Xeon).", "PBEsol single point (36 atoms, 72 k-points, spin-polarised): 20 s on 16 vCPUs (AMD EPYC).", "PBEsol DFPT Raman tensors and χ⁽²⁾ with their ground state (36 atoms, 48 k-points, 4×4×4 k-mesh for the field's response in a reduced basis, spin-polarised): 49 min on 16 vCPUs (Intel Xeon).", "PBEsol single point with band energies, 2 runs (36 atoms, 72 k-points, spin-polarised): 77 s (bands at 32 k-points) and 96 s (bands at 72 k-points) on 16 vCPUs (Intel Xeon).", "Together these used 27 vCPU-hours."]}}